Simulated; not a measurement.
{"formula": "Ti3CoAl2C", "space_group": "Fd-3m", "property": "plasma frequency and Fermi velocity", "method": {"name": "r²SCAN", "program": "The DFT code and BoltzTraP2 26.3.1", "known_error": "In our tests on 28 metals, its plasma frequencies missed the measured ones by 13% in the median and were mostly too high, most of all in the magnets Fe and FeSn, at 1.7 and 2.6 times the measured."}, "notes": ["BoltzTraP2 interpolated the bands from 364 irreducible k-points. The sums over the Fermi surface are at 300 K, without spin–orbit coupling. The plasma frequency is Drude's, unscreened. All electrons are taken to have one mean free path λ, which isn't calculated. Correlations that make electrons heavier are left out.", "The remaining notes are on the crystal's structure and ground state.", "r²SCAN puts the magnetic metals Cr, Fe and Co too low in energy beside many of their compounds, so one that has been made can seem unstable, most of all where that element is among its competing phases."], "values": {"plasma_frequency_eV": 1.62, "rms_fermi_velocity_1e5_m_per_s": 1.12, "resistivity_times_mean_free_path_1e-16_ohm_m2": 24.1}, "structure": {"origin_choice": 2, "cell": {"a": 11.377}, "sites": [["Ti", "48f", 0.4303, 0.125, 0.125], ["Co", "16c", 0, 0, 0], ["Al", "32e", 0.2074, 0.2074, 0.2074], ["C", "16d", 0.5, 0.5, 0.5]], "relaxed_in": "r²SCAN", "starting_structure": "a guess, made by putting other elements into another crystal's structure, and relaxing or resizing it with learned potentials"}, "ground_state": {"method": "r²SCAN", "program": "dft", "energy_above_hull_meV_per_atom": 16, "magnetic_order": "none"}, "notes_on_the_results": {"notes": ["On their own k-mesh, these sums have 1.05 states per eV and atom at the Fermi level."]}, "run_times": {"this_property": ["r²SCAN single point with band energies, 9 runs (28 atoms, 5×5×5 k-mesh): from 8 s (bands at 16 k-points) to 95 s (bands at 320 k-points) on 16 vCPUs (Intel Xeon), summing to 6.9 min.", "BoltzTraP2, band interpolation and Boltzmann transport, 5 runs (28 atoms, 11 bands): from 2 s (16 irreducible k-points) to 7 s (364 irreducible k-points) on 4 vCPUs (AMD EPYC), summing to 16 s.", "Together these used 1.8 vCPU-hours."]}}